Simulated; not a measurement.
{"formula": "ZrNbGeC", "space_group": "P-3m1", "property": "optical response and colour of a metal", "method": {"name": "r²SCAN", "program": "dft", "known_error": "In our tests on 21 metals, its reflectance near 633 nm missed the measured one by 4 percentage points in the median, but by 19 to 28 in copper, TiN and AuAl₂, and in an earlier test by 38 in VN."}, "notes": ["The spectrum is that of independent particles, without local fields or spin–orbit coupling. The free electrons' damping isn't calculated, but taken as 0.1 eV. The transitions between bands are smeared by 0.1 eV, and their lifetimes, which would smooth peaks and dips, are left out.", "A reflectance is a flat surface's at normal incidence, and the colour is that of its mirror reflection in daylight. They and ε are means over polarisations. The film is free-standing and has that mean ε, and the sunlight is AM1.5G. The sphere is far smaller than the wavelength, and a value for a range is a mean over photon energy.", "The lowest plasmon is taken as the first energy at which ε₁ rises through zero with an ε₂ under 2, or under 5 if that zero is sharp. The strongest peak of energy loss can lie far higher. Over 8 eV ε₁ often grazes zero, so the plasmon can be many eV wide, and another zero could have counted. Its energy hasn't been tested against measurement."], "structure": {"cell": {"a": 3.297, "c": 13.109}, "sites": [["Zr", "2d", "1/3", "2/3", 0.0985], ["Nb", "2d", "1/3", "2/3", 0.4129], ["Ge", "2d", "1/3", "2/3", 0.7389], ["C", "1a", 0, 0, 0], ["C", "1b", 0, 0, 0.5]], "relaxed_in": "r²SCAN", "starting_structure": "a calculated one from the Open Quantum Materials Database"}, "values": {"unscreened_plasma_energy_of_free_electrons_eV": 4.13, "least_unscreened_plasma_energy_over_polarisations_eV": 3.22, "polarisation_of_plasmon_and_onset": "across c", "lowest_plasmon_eV": 19.62, "interband_onset_eV": null, "reflectance_percent": {"450 nm": 51, "550 nm": 50, "633 nm": 49, "650 nm": 48}, "permittivity_at_633_nm": {"ε1": 6.5, "ε2": 19}, "interband_ε2": {"0.5 eV": 56, "0.75 eV": 43, "1 eV": 37, "1.25 eV": 22, "1.5 eV": 21, "2 eV": 20, "3 eV": 15, "5 eV": 10}, "colour_CIELAB": {"L*": 76, "a*": 0, "b*": 0, "C*": 0}, "sunlight_absorbed_by_an_opaque_piece_percent": 45, "daylight_through_a_10_nm_film_percent": 23, "width_of_hyperbolic_range_eV": 0.0, "absorption_of_a_small_sphere_in_water_um2_per_um3": {"400 to 700 nm": 13, "700 to 1350 nm": 6.0}, "mean_interband_ε2_from_800_to_2500_nm": 34}, "ground_state": {"method": "r²SCAN", "program": "dft", "energy_above_hull_meV_per_atom": 53, "magnetic_order": "none"}, "notes_on_the_results": {"notes": ["The free electrons' plasma energy is 4.13 eV (4.5 across c and 3.2 along c). The plasmon is given for light polarised across c, where the crystal conducts best. That polarisation's ε₁ first rises through zero at 1.35 eV, but with an ε₂ of 21 that is too damped to count as a plasmon. The lowest zero that is sharp, or has little loss, is the plasmon at 19.62 eV.", "Up to 8 eV, the mean ε₂ of the transitions between bands has a local peak of 61 at 0.4 eV. For light polarised across c, the ε₂ of the transitions between bands is already over 1 at 0.3 eV, the lowest energy that is looked at, so no onset is given. A clear window, in which it stays under 1 just above the plasmon, is looked for only where the plasmon lies under 5 eV.", "At 633 nm, depending on the polarisation, it reflects 51% across c and 45% along c, a contrast of 5 points by the unrounded values.", "The absorption of a small sphere of it in water has no strong, clear peak between 0.5 and 5 eV, but rises to 51 μm² per μm³ by 5 eV. The sphere's plasmon needs ε₁ near −3.5 and a small ε₂.", "From 3.88 eV to 6.20 eV, ε₁ is negative for one polarisation and positive for another, and that is the widest of several such stretches. But to count as hyperbolic it has to be larger in size than ε₂ in both, and no such range is 0.05 eV wide. Within that stretch it comes nearest at 4.77 eV, where ε is −2.4 + 11i across c and 2.6 + 12i along c."]}, "run_times": {"this_property": ["r²SCAN single point with independent-particle optics (8 atoms, 676 k-points, 102 bands, k·p interpolation between the k-points): 71 s on 4 vCPUs (AMD EPYC)."]}}